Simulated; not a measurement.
{"formula": "Mg2SnS4", "space_group": "Pnma", "property": "Raman spectrum", "method": {"name": "harmonic modes at Γ, from force constants, Born charges and Raman tensors by perturbation theory in r²SCAN, with Placzek's formula for a powder's areas at 532 nm and 300 K, off resonance", "program": "The DFT code, with our own scripts for the modes, their symmetries and their areas", "known_error": "In our tests on 40 insulators, half of 110 measured Raman lines were met within 1.4%, and nine in ten within 7%; the line of largest area was the one that is measured strongest in 8 of 10 crystals (whose spectra we took from memory), and no efficiency was set against a measured one."}, "notes": ["Strongest means of largest area. Widths aren't calculated, and a narrow line may stand taller.", "Only a few kinds of bond are examined in naming a mode's motion, so it may also stretch others.", "The values leave out spin–orbit coupling.", "The remaining notes are on the crystal's structure and ground state.", "The gap in r²SCAN is typically 20 to 30% too narrow, by our tests."], "caution": "Some of these results are doubtful; see the notes after them.", "values": {"lines_allowed_by_symmetry": 36, "strongest_line_cm-1": 354, "strongest_line_percent_of_area": 58, "strongest_line_efficiency_1e-9_per_cm_per_sr": 1900, "total_efficiency_1e-9_per_cm_per_sr": 3200, "lines": [{"frequency_cm-1": 72, "symmetry": "B3g", "area_percent_of_strongest": 4, "kinetic_energy_and_motion": "Sn 55%, S 29%, Mg 16%"}, {"frequency_cm-1": 76, "symmetry": "B1g", "area_percent_of_strongest": "<1", "kinetic_energy_and_motion": "Sn 72%, S 24%"}, {"frequency_cm-1": 76, "symmetry": "Ag", "area_percent_of_strongest": "<1", "kinetic_energy_and_motion": "Sn 63%, S 31%"}, {"frequency_cm-1": 80, "symmetry": "B2g", "area_percent_of_strongest": "<1", "kinetic_energy_and_motion": "Sn 77%, S 21%"}, {"frequency_cm-1": 87, "symmetry": "Ag", "area_percent_of_strongest": "<1", "kinetic_energy_and_motion": "Sn 57%, S 33%"}, {"frequency_cm-1": 105, "symmetry": "B2g", "area_percent_of_strongest": "<1", "kinetic_energy_and_motion": "Sn 64%, S 32%"}, {"frequency_cm-1": 115, "symmetry": "B3g", "area_percent_of_strongest": 1, "kinetic_energy_and_motion": "S 64%, Sn 19%, Mg 17%"}, {"frequency_cm-1": 140, "symmetry": "B1g", "area_percent_of_strongest": "<1", "kinetic_energy_and_motion": "S 98%"}, {"frequency_cm-1": 146, "symmetry": "Ag", "area_percent_of_strongest": 3, "kinetic_energy_and_motion": "Mg 44%, S 34%, Sn 21%"}, {"frequency_cm-1": 149, "symmetry": "B3g", "area_percent_of_strongest": "<1", "kinetic_energy_and_motion": "Mg 50%, S 46%"}, {"frequency_cm-1": 159, "symmetry": "Ag", "area_percent_of_strongest": 3, "kinetic_energy_and_motion": "S 74%, Mg 23%"}, {"frequency_cm-1": 164, "symmetry": "B2g", "area_percent_of_strongest": "<1", "kinetic_energy_and_motion": "S 65%, Mg 32%"}, {"frequency_cm-1": 173, "symmetry": "B1g", "area_percent_of_strongest": 7, "kinetic_energy_and_motion": "S 73%, Mg 26%"}, {"frequency_cm-1": 178, "symmetry": "B3g", "area_percent_of_strongest": 3, "kinetic_energy_and_motion": "S 99%"}, {"frequency_cm-1": 183, "symmetry": "B1g", "area_percent_of_strongest": "<1", "kinetic_energy_and_motion": "S 66%, Mg 33%"}, {"frequency_cm-1": 183, "symmetry": "B2g", "area_percent_of_strongest": 4, "kinetic_energy_and_motion": "S 79%, Mg 17%"}, {"frequency_cm-1": 185, "symmetry": "B2g", "area_percent_of_strongest": "<1", "kinetic_energy_and_motion": "S 86%"}, {"frequency_cm-1": 186, "symmetry": "Ag", "area_percent_of_strongest": 4, "kinetic_energy_and_motion": "S 66%, Mg 30%"}, {"frequency_cm-1": 211, "symmetry": "B1g", "area_percent_of_strongest": "<1", "kinetic_energy_and_motion": "S 77%, Mg 22%"}, {"frequency_cm-1": 228, "symmetry": "B3g", "area_percent_of_strongest": 1, "kinetic_energy_and_motion": "S 84%, Mg 16%"}, {"frequency_cm-1": 232, "symmetry": "Ag", "area_percent_of_strongest": 2, "kinetic_energy_and_motion": "S 76%, Mg 21%"}, {"frequency_cm-1": 244, "symmetry": "B3g", "area_percent_of_strongest": 2, "kinetic_energy_and_motion": "S 96%"}, {"frequency_cm-1": 244, "symmetry": "Ag", "area_percent_of_strongest": 8, "kinetic_energy_and_motion": "S 73%, Mg 16%"}, {"frequency_cm-1": 247, "symmetry": "B2g", "area_percent_of_strongest": "<1", "kinetic_energy_and_motion": "S 75%, Mg 20%"}, {"frequency_cm-1": 249, "symmetry": "B1g", "area_percent_of_strongest": 1, "kinetic_energy_and_motion": "S 85%"}, {"frequency_cm-1": 262, "symmetry": "B2g", "area_percent_of_strongest": "<1", "kinetic_energy_and_motion": "S 47%, Mg 45%"}, {"frequency_cm-1": 275, "symmetry": "Ag", "area_percent_of_strongest": 2, "kinetic_energy_and_motion": "Mg 49%, S 45%"}, {"frequency_cm-1": 312, "symmetry": "B2g", "area_percent_of_strongest": "<1", "kinetic_energy_and_motion": "Mg 55%, S 41%"}, {"frequency_cm-1": 344, "symmetry": "Ag", "area_percent_of_strongest": 4, "kinetic_energy_and_motion": "S 83%, Sn 17%; stretches Sn–S"}, {"frequency_cm-1": 347, "symmetry": "B3g", "area_percent_of_strongest": 3, "kinetic_energy_and_motion": "S 81%, Sn 19%; stretches Sn–S"}, {"frequency_cm-1": 347, "symmetry": "B2g", "area_percent_of_strongest": 2, "kinetic_energy_and_motion": "S 82%, Sn 17%; stretches Sn–S"}, {"frequency_cm-1": 354, "symmetry": "Ag", "area_percent_of_strongest": 100, "kinetic_energy_and_motion": "S 100%; stretches Sn–S"}, {"frequency_cm-1": 356, "symmetry": "B1g", "area_percent_of_strongest": 2, "kinetic_energy_and_motion": "S 78%, Sn 20%; stretches Sn–S"}, {"frequency_cm-1": 361, "symmetry": "B2g", "area_percent_of_strongest": "<1", "kinetic_energy_and_motion": "S 90%; stretches Sn–S"}, {"frequency_cm-1": 397, "symmetry": "Ag", "area_percent_of_strongest": 13, "kinetic_energy_and_motion": "S 83%, Sn 16%; stretches Sn–S"}, {"frequency_cm-1": 398, "symmetry": "B2g", "area_percent_of_strongest": "<1", "kinetic_energy_and_motion": "S 82%, Sn 16%; stretches Sn–S"}], "optical_modes_by_where_symmetry_allows_them": {"Raman": "11Ag + 7B1g + 11B2g + 7B3g", "infrared": "13B1u + 9B2u + 13B3u", "neither Raman nor infrared": "10Au"}, "mean_electronic_permittivity": 5.08}, "structure": {"cell": {"a": 13.011, "b": 7.541, "c": 6.242}, "sites": [["Mg", "4a", 0, 0, 0], ["Mg", "4c", 0.2306, 0.25, 0.4987], ["Sn", "4c", 0.41, 0.25, 0.9247], ["S", "4c", 0.0752, 0.25, 0.7511], ["S", "4c", 0.4078, 0.25, 0.3036], ["S", "8d", 0.1683, 0.5041, 0.2428]], "relaxed_in": "r²SCAN", "starting_structure": "a calculated one from the Materials Project"}, "ground_state": {"method": "r²SCAN", "program": "dft", "energy_above_hull_meV_per_atom": 10, "magnetic_order": "none"}, "notes_on_the_results": {"notes": ["In the vibration at 354 cm⁻¹, with the largest move of an atom taken as 0.1 Å, the first-order changes of length include +0.06 to +0.10 Å for Sn–S (2.37 to 2.41 Å long, and changing most at 2.37) and −0.05 to +0.01 Å for Mg–S (2.55 to 2.74 Å long, and changing most at 2.61).", "For the three strongest lines, the sites with at least 15% of the kinetic energy are: S3 (51%) and S2 (36%) in the Ag line at 354 cm⁻¹; S2 (50%), S3 (22%) and Sn (16%) in the Ag line at 397 cm⁻¹; S3 (48%) and Mg2 (16%) in the Ag line at 244 cm⁻¹. An element's sites are numbered in the structure's order.", "With a least direct gap of only 2.68 eV in r²SCAN, the Raman strengths are rough, and in our test a gap of 1.2 eV gave ZnO the wrong strongest line. They grow fast as a gap narrows, so any error in the gap shows in them, and a laser of 2.33 eV that is near the real gap, or above it, gives other strengths, by resonance.", "A separate calculation of its harmonic spectrum, by frozen waves, found no imaginary mode at its own wavevectors."]}, "run_times": {"this_property": ["r²SCAN DFPT Γ-point phonons, permittivity and Born charges with their ground state (28 atoms, 24 k-points, further k-points of its own for the field's response): 2.8 min on 16 vCPUs (AMD EPYC).", "r²SCAN DFPT Raman tensors and χ⁽²⁾ with their ground state (28 atoms, 24 k-points, 90-point k-mesh for the density and further k-points of its own for the field's response): 4.0 min on 16 vCPUs (Intel Xeon).", "Together these used 1.8 vCPU-hours."]}}